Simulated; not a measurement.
{"formula": "NH4PbI3", "space_group": "Pnma", "property": "refractive index and optical absorption", "method": {"name": "r²SCAN+rVV10 by independent particles, moved to HSE06's gap, without excitons, local fields, phonons or spin–orbit coupling", "program": "dft", "known_error": "In our tests on 54 crystals with direct gaps over 1.2 eV, it missed the refractive index measured below the gap by 3% on average, while Abbe numbers were about a quarter too high, and absorption near the edge was often only half the measured."}, "notes": ["Local fields would lower the index and the absorption most for light polarised perpendicular to its chains. If p, d or f levels of Pb and I form a band edge, spin–orbit coupling mixes them, which can shrink the spread between polarisations.", "The onsets share the error of HSE06's gap. In our tests on 56 compounds of Tl, Pb or Bi, HSE06 without spin–orbit coupling missed the measured gap by 0.5 eV on average, and was usually too wide.", "If this is a halide perovskite, its gap with the coupling is far too narrow: in our tests by 0.5 eV with germanium, and in static cubic cells by 1.1 to 2.1 with tin and 1.5 with lead.", "Coordinates of k are in the reciprocal axes of the conventional cell.", "The remaining notes are on the crystal's structure and ground state.", "Without spin–orbit coupling, the gap in r²SCAN+rVV10 of a halide of Tl or Pb is typically about 10% too narrow.", "With spin–orbit coupling a gap in r²SCAN+rVV10 is usually too narrow, so it needn't be nearer the real one than the gap without."], "caution": "Some of these results are doubtful; see the notes after them.", "values": {"refractive_index_at_long_wavelengths": 2.23, "electronic_permittivity": 4.97, "refractive_index_at_589_nm": 2.38, "refractive_index_at_589_nm_by_polarisation": {"along a": 2.35, "along b": 2.42, "along c": 2.36}, "birefringence_at_long_wavelengths": 0.055, "birefringence_at_589_nm": 0.07, "abbe_number": 11, "onset_of_direct_absorption_at_1_per_μm_eV": 3.22, "onset_above_band_gap_eV": 0.08, "onset_of_direct_absorption_at_10_per_μm_eV": 3.82, "direct_absorption_at_589_nm_per_μm": 0, "efficiency_of_an_ideal_solar_cell_0.5_μm_thick_by_direct_absorption_percent": 2.6}, "structure": {"cell": {"a": 10.471, "b": 4.721, "c": 16.996}, "sites": [["N", "4c", 0.0602, 0.25, 0.1762], ["H", "4c", 0.0332, 0.25, 0.1181], ["H", "4c", -0.0197, 0.25, 0.2111], ["H", "8d", 0.1146, 0.0742, 0.1891], ["Pb", "4c", 0.3344, 0.25, 0.9395], ["I", "4c", 0.2154, 0.25, 0.7715], ["I", "4c", 0.3453, 0.25, 0.507], ["I", "4c", 0.472, 0.25, 0.1139]], "relaxed_in": "r²SCAN+rVV10", "starting_structure": "a measured one from the Crystallography Open Database"}, "ground_state": {"method": "r²SCAN+rVV10", "program": "dft", "energy_above_hull_meV_per_atom": 2, "magnetic_order": "none"}, "notes_on_the_results": {"notes": ["Every transition is moved up by 0.38 eV, which makes the least direct gap 3.18 eV, as in HSE06. The band gap in HSE06 is 3.13 eV, and without phonons nothing is absorbed between the two.", "The transition across r²SCAN+rVV10's least direct gap, at a point near k = (0.42, 0, 0), is allowed: its Kane energy 2|p|²/m is 1.00 eV, as a mean over polarisations (2.3 along a, 0.00 along b and 0.68 along c). That is summed over the 2 transitions within about 0.03 eV of the lowest.", "Some polarisation reaches 1 per μm at 3.20 eV, and at 3.44 eV all of them do, a spread of 0.24 eV. By axis, it is first reached at 3.20 eV along a, 3.44 eV along b and 3.26 eV along c.", "Up to 10 eV, the mean ε₂, smoothed by 0.1 eV, has peaks of 11 at 4.9 eV and 4.6 at 7.9 eV.", "Sunlight (AM1.5G) offers 1.2 mA/cm² above the band gap of 3.13 eV, of which a film 500 nm thick on a mirror, with no reflection at its front, absorbs 1.0. With only the radiative loss of a perfect absorber with that gap, a film's efficiency would be 2.6%.", "Spin–orbit coupling, which is left out, narrows the least direct gap by 0.72 eV, and may move the onsets by as much. The Abbe number would be lower, with the edge so near to blue light. A solar cell's efficiency could be far from this one.", "The remaining notes are on the crystal's structure and ground state.", "Learned potentials relaxed some other structures of this formula and put them higher, and DFT didn't calculate them, so one may still be lower.", "The ground state's band edges weren't searched for again with spin–orbit coupling, so its gap with that may be too wide."]}, "run_times": {"this_property": ["HSE06 single point with band energies (36 atoms, 10 k-points, bands at 9 k-points): 44 s on 32 vCPUs (AMD EPYC).", "r²SCAN+rVV10 single point with independent-particle optics (36 atoms, 30 k-points, 303 bands, k·p interpolation between the k-points): 79 s on 16 vCPUs (AMD EPYC).", "r²SCAN+rVV10 single point with independent-particle optics (36 atoms, 30 k-points, 1 k-point for the optics, 69 empty bands): 38 s on 16 vCPUs (AMD EPYC).", "Together these used 55 vCPU-minutes."]}}